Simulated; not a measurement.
{"formula": "Zr2NiAl8", "space_group": "P4/mmm", "property": "electric field gradients and quadrupole couplings", "method": {"name": "r²SCAN", "program": "our DFT code", "known_error": "In our tests on 74 crystals, 83 quadrupole couplings of various elements lay typically 10% from the measured ones, and within 25% four times in five, though small ones can be far off."}, "notes": ["The gradients are for atoms at rest. Vzz is the tensor's principal value of largest size. A coupling is the size of eQVzz/h, for the isotope's tabulated quadrupole moment Q (Stone, IAEA, INDC(NDS)-0833, 2021). A site's number counts its element's sites in the structure's order.", "The gradient at Ni is less sure than the known error says. In our repeats of gradients over 0.3 × 10²¹ V/m² that passed our other checks, our DFT code's and VASP's sizes differed by over a quarter at 17 of 48 sites of Ni and 12 of 44 of Ir, against 4% of all others."], "caution": "Some of these results are doubtful; see the notes after them.", "structure": {"cell": {"a": 4.097, "c": 10.778}, "sites": [["Zr", "2g", 0, 0, 0.3142], ["Ni", "1a", 0, 0, 0], ["Al", "2e", 0, 0.5, 0.5], ["Al", "2h", 0.5, 0.5, 0.3063], ["Al", "4i", 0, 0.5, 0.1219]], "relaxed_in": "r²SCAN", "starting_structure": "a calculated one from the Alexandria database"}, "values": {"sites": {"Zr": {"Vzz_1e21_V_per_m2": -1.31, "asymmetry": 0.0, "isotope": "91Zr", "quadrupole_coupling_size_MHz": 5.57, "highest_NQR_line_MHz": 1.67}, "Ni": {"Vzz_1e21_V_per_m2": 2.16, "asymmetry": 0.0, "isotope": "61Ni", "quadrupole_coupling_size_MHz": 8.44, "highest_NQR_line_MHz": 4.22}, "Al1": {"Vzz_1e21_V_per_m2": 2.73, "asymmetry": 0.07, "Vzz_axis": "at right angles to c", "isotope": "27Al", "quadrupole_coupling_size_MHz": 9.69, "highest_NQR_line_MHz": 2.91}, "Al2": {"Vzz_1e21_V_per_m2": 1.78, "asymmetry": 0.0, "Vzz_axis": "along c", "isotope": "27Al", "quadrupole_coupling_size_MHz": 6.31, "highest_NQR_line_MHz": 1.89}, "Al3": {"Vzz_1e21_V_per_m2": 3.38, "asymmetry": 0.31, "Vzz_axis": "at right angles to c", "isotope": "27Al", "quadrupole_coupling_size_MHz": 12.0, "highest_NQR_line_MHz": 3.53}}}, "ground_state": {"method": "r²SCAN", "program": "our DFT code", "energy_above_hull_meV_per_atom": 19, "magnetic_order": "none"}, "notes_on_the_results": {"notes": ["By Löwdin's projections, Al1's p orbital along the axis of Vzz holds 0.62 electrons, and the two across it 0.77 each on average; Al2's p orbital along the axis of Vzz holds 0.68 electrons, and the two across it 0.77 each on average; Al3's p orbital along the axis of Vzz holds 0.61 electrons, and the two across it 0.81 each on average. These counts move charge from anions to cations, so they compare only between sites with like neighbours, and to about 0.03 electron. In our tests an imbalance of under 0.2 electron followed the gradient poorly.", "At Zr and Ni, a coarser mesh of k-points may change the gradient by up to a quarter, or by 0.04 × 10²¹ V/m² where it is small."]}, "run_times": {"this_property": ["Our DFT code, r²SCAN single point with electric field gradients (11 atoms, 968 k-points): 7 s on 16 vCPUs (AMD EPYC).", "Our DFT code, r²SCAN single point with electric field gradients (11 atoms, 486 k-points): 12 s on 4 vCPUs (AMD EPYC).", "Our DFT code, r²SCAN single point (11 atoms, 486 k-points): 16 s on 4 vCPUs (AMD EPYC).", "Together these used 3.7 vCPU-minutes."]}}